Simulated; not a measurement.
{"material": "amorphous SiO₂/largely crystalline HfO₂ with an oxide layer of 50% Mg and 50% Sc", "family": "dipole layers between amorphous silica and largely crystalline hafnia", "design": {"dopant": "Sc", "codopant": "Mg", "share": 50}, "added_cations_1e14_per_cm2": {"Mg": 3.63, "Sc": 3.63}, "method": "Learned potentials made this structure. NEP89 quenched the two films, and PET-MAD relaxed them, and then, with every mass set to 25 u, melted the middle of the stack at 5000 K, held it at 3200 K for 4.5 ps, cooled it to 1400 K in 9 ps and then to 100 K, and relaxed it. r²SCAN at 500 eV (PAW, Γ point, dipole correction) then relaxed it for up to 12 steps, towards 0.12 eV/Å. Atoms tagged 0 stayed where the potentials put them, and those tagged 2 moved as one body. The undoped stacks' and crystalline oxides' values were calculated beforehand in the DFT code, with the same PAW files. A threshold shift is the vacuum step of a blank, which is the same stack with a layer of HfO₂, less this stack's.", "check_against_measurements": "This method missed its check: for six elements, differences between mean shifts were 0.32 V off, where 0.25 was allowed and predicting no change gives 0.44. That supports a large change's direction, and not its size. The other quantities are unchecked. Measured with Sc alone, in other stacks: −0.05 V for a whole film of its oxide, with fixed charge taken out (Adachi et al., ECS Transactions 11(4), 157, 2007).", "limits": "There is no silicon channel, gate metal or fixed charge, and the layer was put at the interface by hand. The potentials have no explicit long-range electrostatics. PET-MAD's energies favour large dipoles more than r²SCAN's do, so it probably exaggerates differences between layers. The slab's free faces can set its gap. The melt's height is fixed by an assumed volume for each oxide, which the added thickness mostly repeats.", "note": "This is one small glass. Its step scatters from glass to glass by 0.6 to 1.2 V, depending on the layer, so only the mean of many is a prediction. A state's shares are as the DFT code divides it among the atoms, and another division would give other shares.", "zero_of_the_shifts": "The blank only adds HfO₂ to HfO₂, which should shift nothing, yet its vacuum step lies 0.26 ± 0.05 V from that of the stack with no layer, for an unknown cause. So the zero of these shifts is unsure by about that much, and those from the blank were mostly more negative than the measured ones.", "threshold_shift_of_all_cells_V": {"mean": -0.277, "standard_error": 0.072, "cells": 128, "mean_from_the_stack_with_no_layer": -0.012}, "r2SCAN": {"vacuum_step_hafnia_less_silica_eV": -2.134, "slab_gap_eV": 3.274, "highest_filled_state_shares": {"Si": 0.05, "O": 0.94, "Hf": 0.0, "Sc": 0.0, "Mg": 0.01}, "lowest_empty_state_shares": {"Si": 0.0, "O": 0.39, "Hf": 0.61, "Sc": 0.0, "Mg": 0.0}, "threshold_shift_V": 0.893, "largest_force_left_eV_per_angstrom": 0.055, "dopants": {"Mg": {"effective_coordination_number": 4.51, "oxygen_bond_angstrom": 2.061, "share_of_its_oxygens_on_Si": 0.67, "share_of_its_oxygens_on_Hf": 0.44}, "Sc": {"effective_coordination_number": 5.1, "oxygen_bond_angstrom": 2.086, "share_of_its_oxygens_on_Si": 0.56, "share_of_its_oxygens_on_Hf": 0.44}}, "Si_O_Si_bridges": 41, "oxygens_on_one_Si": 14, "O_O_bonds": 0}, "structure_from_the_learned_potentials": {"cell_angstrom": [10.5, 10.5, 28.0], "elements": "Si Si O O O O Si Si O Si Si Si O O Si O O O O O Si Si Si O Si Si O O Si Si O Si O O O O O Si Si O O O O O O O O O O O Si O Si O O O Si O O O Si O O O O O O O O Si Si O O O O O Hf Hf Hf O O O Hf O O O O O Hf O Hf O Hf O O O O Hf O O Hf O Hf Hf Hf O O Hf Hf O Hf O O O O O Hf O O O O O Hf Hf Hf O Hf O Hf O O O O O O Hf O O O O O Hf O Hf Sc Mg Mg O Sc O O O O Mg O O O Mg O Sc O Sc", "tags": "111011101000100000101010100111110001000011100110010010100101111001100101112111111212122221212121122212221112112222121112212121122211112222221121111111111111111111", "positions_angstrom": [[10.187, 9.107, 13.071], [8.179, 1.004, 9.043], [2.09, 5.843, 9.528], [2.651, 1.291, 7.058], [0.421, 9.728, 11.741], [7.554, 6.709, 12.508], [6.236, 6.703, 13.581], [8.625, 1.405, 5.949], [8.658, 8.976, 12.513], [2.862, 2.906, 6.989], [1.826, 6.92, 8.342], [10.411, 3.842, 5.899], [5.636, 8.105, 13.899], [6.499, 3.457, 7.222], [7.624, 4.631, 7.266], [4.256, 3.054, 6.067], [7.015, 5.874, 6.442], [8.949, 10.359, 5.526], [9.731, 6.952, 11.195], [7.37, 8.236, 5.401], [0.26, 0.51, 10.739], [3.783, 0.12, 7.096], [2.691, 4.326, 9.839], [3.461, 9.398, 6.065], [8.351, 7.749, 11.46], [7.291, 8.768, 8.607], [8.755, 1.414, 7.592], [0.079, 1.804, 11.688], [1.132, 3.006, 12.033], [7.714, 3.922, 10.144], [2.391, 2.312, 12.735], [5.104, 4.38, 11.998], [2.096, 7.242, 5.196], [6.136, 8.044, 7.717], [7.091, 1.838, 5.463], [4.938, 3.386, 13.321], [9.135, 4.276, 6.812], [0.604, 6.722, 5.683], [6.324, 7.329, 6.253], [3.176, 3.6, 8.447], [0.592, 7.756, 13.248], [6.988, 2.329, 15.314], [7.614, 2.344, 9.716], [7.843, 4.937, 8.83], [9.776, 2.42, 5.317], [7.535, 8.111, 10.096], [1.483, 8.363, 9.023], [1.421, 3.504, 6.482], [3.222, 7.095, 7.518], [9.01, 4.206, 11.021], [3.409, 7.758, 6.04], [8.639, 8.682, 7.648], [8.065, 2.627, 13.947], [4.869, 7.239, 5.532], [2.944, 8.804, 10.989], [10.0, 7.893, 5.418], [8.78, 8.806, 5.999], [1.594, 0.376, 9.816], [7.026, 10.352, 8.855], [6.352, 4.159, 11.001], [6.55, 0.775, 14.565], [5.164, 5.803, 12.762], [1.464, 3.571, 10.542], [5.224, 0.85, 6.871], [3.758, 9.966, 8.557], [0.551, 4.205, 13.027], [3.842, 4.408, 10.964], [0.204, 5.249, 5.062], [0.657, 6.54, 7.3], [2.578, 9.545, 9.646], [5.748, 2.313, 6.35], [9.4, 0.352, 9.886], [1.395, 4.201, 17.431], [6.406, 2.592, 19.255], [7.925, 2.521, 22.932], [9.557, 2.479, 14.52], [8.209, 5.765, 16.414], [5.274, 4.333, 18.736], [5.083, 7.67, 18.72], [1.809, 5.883, 15.572], [6.419, 0.877, 17.442], [2.675, 6.026, 22.926], [9.899, 7.722, 18.702], [10.367, 2.524, 22.875], [1.031, 0.674, 17.236], [7.927, 6.02, 22.927], [2.668, 9.525, 22.93], [10.32, 7.777, 20.918], [9.071, 7.773, 22.505], [2.754, 8.902, 15.683], [6.484, 9.521, 21.405], [1.071, 2.398, 19.206], [9.072, 0.77, 22.507], [1.005, 6.029, 19.231], [7.598, 4.268, 21.116], [8.43, 7.729, 17.021], [8.876, 9.516, 18.814], [3.819, 0.772, 22.505], [5.071, 0.771, 20.92], [7.6, 0.769, 21.119], [2.479, 2.396, 17.324], [5.071, 7.77, 20.918], [3.819, 7.774, 22.502], [3.821, 4.273, 22.507], [10.158, 0.724, 18.809], [6.021, 9.514, 19.243], [1.592, 2.361, 15.417], [1.235, 6.026, 21.399], [7.406, 9.515, 17.236], [6.222, 6.082, 19.306], [6.485, 6.02, 21.404], [7.599, 7.772, 21.117], [5.071, 4.272, 20.922], [10.322, 0.772, 20.919], [0.934, 9.529, 19.257], [10.368, 6.025, 22.872], [2.166, 6.15, 17.512], [8.992, 0.876, 17.004], [4.004, 3.065, 16.063], [2.349, 7.777, 21.111], [2.35, 0.776, 21.114], [3.512, 0.455, 17.742], [6.484, 2.518, 21.405], [7.73, 2.489, 17.494], [1.232, 9.526, 21.4], [9.026, 2.501, 19.052], [5.065, 0.977, 18.861], [10.363, 9.526, 22.874], [1.236, 2.525, 21.402], [2.674, 2.525, 22.931], [3.919, 2.78, 18.78], [9.08, 5.847, 18.489], [6.624, 4.271, 17.164], [7.81, 4.076, 13.428], [5.11, 9.521, 22.873], [9.072, 4.27, 22.502], [5.116, 2.521, 22.879], [5.117, 6.025, 22.878], [7.92, 9.522, 22.938], [2.35, 4.274, 21.116], [4.084, 5.7, 17.891], [10.278, 4.166, 18.756], [10.322, 4.271, 20.917], [2.178, 9.438, 17.498], [10.463, 1.027, 15.477], [5.649, 4.05, 15.213], [1.262, 7.703, 15.038], [7.419, 1.275, 13.254], [0.5, 4.287, 15.159], [0.763, 7.814, 17.176], [7.235, 10.043, 15.314], [4.949, 0.569, 14.514], [9.548, 5.708, 14.987], [4.704, 9.073, 15.183], [10.372, 9.879, 14.465], [9.253, 3.882, 16.882], [5.666, 8.431, 16.972], [1.236, 7.793, 11.284], [3.147, 7.958, 18.446], [3.572, 2.176, 14.229], [6.628, 5.882, 15.013], [9.285, 5.279, 12.576]]}, "structure_after_r2SCAN": {"cell_angstrom": [10.5, 10.5, 28.0], "elements": "Si Si O O O O Si Si O Si Si Si O O Si O O O O O Si Si Si O Si Si O O Si Si O Si O O O O O Si Si O O O O O O O O O O O Si O Si O O O Si O O O Si O O O O O O O O Si Si O O O O O Hf Hf Hf O O O Hf O O O O O Hf O Hf O Hf O O O O Hf O O Hf O Hf Hf Hf O O Hf Hf O Hf O O O O O Hf O O O O O Hf Hf Hf O Hf O Hf O O O O O O Hf O O O O O Hf O Hf Sc Mg Mg O Sc O O O O Mg O O O Mg O Sc O Sc", "tags": "111011101000100000101010100111110001000011100110010010100101111001100101112111111212122221212121122212221112112222121112212121122211112222221121111111111111111111", "positions_angstrom": [[10.263, 8.97, 12.932], [8.176, 0.993, 9.029], [2.066, 5.866, 9.549], [2.651, 1.291, 7.058], [0.447, 9.662, 11.63], [7.615, 6.598, 12.341], [6.317, 6.715, 13.401], [8.625, 1.405, 5.949], [8.719, 8.852, 12.448], [2.862, 2.906, 6.989], [1.826, 6.92, 8.342], [10.411, 3.842, 5.899], [5.789, 8.166, 13.558], [6.499, 3.457, 7.222], [7.624, 4.631, 7.266], [4.256, 3.054, 6.067], [7.015, 5.874, 6.442], [8.949, 10.359, 5.526], [9.758, 6.885, 11.018], [7.37, 8.236, 5.401], [0.275, 0.464, 10.669], [3.783, 0.12, 7.096], [2.672, 4.337, 9.798], [3.461, 9.398, 6.065], [8.394, 7.677, 11.345], [7.291, 8.768, 8.607], [8.755, 1.414, 7.592], [0.125, 1.743, 11.641], [1.203, 2.938, 11.893], [7.728, 3.896, 10.101], [2.514, 2.245, 12.486], [5.114, 4.393, 11.879], [2.096, 7.242, 5.196], [6.136, 8.044, 7.717], [7.091, 1.838, 5.463], [5.043, 3.326, 13.123], [9.135, 4.276, 6.812], [0.604, 6.722, 5.683], [6.324, 7.329, 6.253], [3.176, 3.6, 8.447], [0.652, 7.605, 13.027], [7.158, 2.212, 15.033], [7.592, 2.323, 9.697], [7.843, 4.937, 8.83], [9.776, 2.42, 5.317], [7.521, 8.088, 10.06], [1.478, 8.364, 9.006], [1.421, 3.504, 6.482], [3.222, 7.095, 7.518], [9.019, 4.102, 11.006], [3.409, 7.758, 6.04], [8.639, 8.682, 7.648], [8.197, 2.587, 13.683], [4.869, 7.239, 5.532], [2.974, 8.764, 10.944], [10.0, 7.893, 5.418], [8.78, 8.806, 5.999], [1.615, 0.368, 9.766], [7.026, 10.352, 8.855], [6.347, 4.203, 10.888], [6.719, 0.715, 14.229], [5.184, 5.776, 12.716], [1.434, 3.532, 10.402], [5.224, 0.85, 6.871], [3.758, 9.966, 8.557], [0.683, 4.168, 12.864], [3.803, 4.458, 10.927], [0.204, 5.249, 5.062], [0.657, 6.54, 7.3], [2.593, 9.536, 9.628], [5.748, 2.313, 6.35], [9.404, 0.326, 9.847], [1.613, 4.174, 17.102], [6.622, 2.548, 18.89], [8.133, 2.478, 22.562], [9.694, 2.385, 14.21], [8.382, 5.718, 16.111], [5.478, 4.28, 18.361], [5.295, 7.622, 18.348], [2.011, 5.863, 15.264], [6.639, 0.816, 17.106], [2.883, 5.983, 22.556], [10.095, 7.68, 18.355], [10.575, 2.481, 22.505], [1.229, 0.626, 16.899], [8.135, 5.977, 22.557], [2.876, 9.482, 22.56], [10.528, 7.734, 20.548], [9.279, 7.73, 22.135], [2.924, 8.873, 15.356], [6.692, 9.478, 21.035], [1.292, 2.357, 18.853], [9.28, 0.727, 22.137], [1.212, 5.995, 18.883], [7.806, 4.225, 20.745], [8.622, 7.673, 16.71], [9.083, 9.482, 18.459], [4.027, 0.729, 22.135], [5.279, 0.728, 20.55], [7.808, 0.726, 20.749], [2.676, 2.348, 17.032], [5.279, 7.727, 20.548], [4.027, 7.731, 22.132], [4.029, 4.23, 22.136], [10.352, 0.67, 18.452], [6.23, 9.462, 18.892], [1.772, 2.331, 15.125], [1.443, 5.983, 21.029], [7.618, 9.468, 16.859], [6.441, 6.028, 18.934], [6.693, 5.977, 21.034], [7.807, 7.73, 20.747], [5.279, 4.229, 20.552], [10.53, 0.729, 20.549], [1.137, 9.479, 18.91], [10.576, 5.982, 22.502], [2.388, 6.128, 17.18], [9.201, 0.831, 16.661], [4.199, 3.024, 15.795], [2.557, 7.734, 20.741], [2.558, 0.733, 20.743], [3.718, 0.407, 17.402], [6.692, 2.475, 21.035], [7.945, 2.431, 17.149], [1.44, 9.483, 21.03], [9.244, 2.452, 18.71], [5.278, 0.925, 18.497], [10.571, 9.483, 22.504], [1.444, 2.482, 21.032], [2.882, 2.482, 22.561], [4.131, 2.727, 18.466], [9.286, 5.793, 18.159], [6.841, 4.204, 16.809], [7.869, 4.097, 13.414], [5.318, 9.478, 22.502], [9.28, 4.227, 22.132], [5.324, 2.478, 22.509], [5.325, 5.982, 22.508], [8.128, 9.479, 22.568], [2.558, 4.232, 20.745], [4.304, 5.669, 17.539], [10.485, 4.124, 18.402], [10.53, 4.228, 20.546], [2.375, 9.404, 17.164], [10.655, 0.968, 15.142], [5.862, 4.023, 14.886], [1.423, 7.685, 14.763], [7.526, 1.291, 12.906], [0.698, 4.263, 14.942], [0.963, 7.774, 16.85], [7.478, 10.008, 14.95], [5.119, 0.52, 14.243], [9.724, 5.694, 14.705], [4.836, 9.066, 14.867], [10.543, 9.688, 14.344], [9.483, 3.832, 16.543], [5.856, 8.419, 16.613], [1.294, 7.677, 11.112], [3.366, 7.928, 18.1], [3.712, 2.102, 13.98], [6.735, 5.976, 14.845], [9.398, 5.28, 12.467]]}, "run_times": ["melt and quench of 2 cells with the learned potential PET-MAD, 64 runs (162 atoms): 2,001 to 4,975 s each on 4 vCPUs (AMD EPYC, Intel Xeon).", "r²SCAN relaxation, 128 runs (162 atoms): 108 to 693 s each on 16 vCPUs (AMD EPYC, Intel Xeon).", "HSE06 single point, 4 runs (162 atoms): 415 to 692 s each on 16 vCPUs (AMD EPYC)."]}